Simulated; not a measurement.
{"formula": "Ca3Zn7Ga4", "space_group": "C2/m", "property": "relaxed structure and formation energy", "method": {"name": "r²SCAN", "program": "dft", "known_error": "On alloys and other crystals with few anions or none in our tests, it missed measured formation enthalpies by 0.05 eV per atom and volumes by 1.5% on average. Its competing phases and elements may have used any of our builds. Put on one zero, their energies agreed within 0.13 meV per atom in nine of ten, but about one magnetic run in fifty ended in another state."}, "notes": ["A learned potential took the relaxation's first steps, and DFT finished it. No distortion of lower symmetry was looked for, except any that an order of spins or orbitals brings, so the crystal may be unstable against one.", "The hull is built from a list of measured and predicted phases of these elements, in the same method. Most of those were relaxed by a learned potential and then loosely by DFT, which in a few left the potential's cell as it was.", "The states at the Fermi level are averaged over about 0.1 eV.", "A label such as Ca1 counts that element's sites, in the structure's order.", "The formation energy is relative to fcc Ca, hcp Zn and α-Ga.", "Our list of phases has no other structure of this formula, so none was compared."], "values": {"formation_energy_eV_per_atom": -0.36, "energy_above_hull_meV_per_atom": 30, "cohesive_energy_eV_per_atom": 2.35, "band_gap_eV": 0.0, "states_at_fermi_level_per_eV_per_atom": 0.31, "unenhanced_sommerfeld_coefficient_mJ_per_K2_per_mol_of_atoms": 0.73, "density_g_per_cm3": 5.54, "volume_Å3_per_atom": 18.33, "magnetic_order": "none", "dimensions_of_bonding": 3, "is_polar": false, "nearest_neighbours_Å": {"Zn–Ga": 2.54, "Zn–Zn": 2.6, "Ca–Ga": 3.03, "Ca–Zn": 3.05}, "neighbours": {"Ca1": "10 Zn (2 at 3.15, 4 at 3.24 and 4 at 3.62 Å), 6 Ga (2 at 3.17 and 4 at 3.23 Å) and 2 Ca at 3.78 Å", "Ca2": "6 Ga at 3.03 to 3.50 Å, 10 Zn at 3.05 to 3.48 Å and 1 Ca at 3.78 Å", "Zn1": "2 Ga at 2.70 Å, 6 Zn (2 at 2.73 and 4 at 2.82 Å) and 4 Ca at 3.31 Å [cuboctahedron]", "Zn2": "3 Ga (2 at 2.55 and 1 at 2.67 Å), 3 Zn at 2.73 Å and 4 Ca (2 at 3.12, 1 at 3.15 and 1 at 3.37 Å)", "Zn3": "4 Ga (2 at 2.54, 1 at 2.63 and 1 at 2.68 Å), 1 Zn at 2.60 Å and 5 Ca (2 at 3.05, 2 at 3.24 and 1 at 3.48 Å)", "Zn4": "5 Zn (1 at 2.60, 2 at 2.73 and 2 at 2.82 Å), 3 Ga (1 at 2.61 and 2 at 2.75 Å) and 4 Ca (1 at 3.12, 1 at 3.15 and 2 at 3.62 Å)", "Ga1": "6 Zn at 2.54 to 2.75 Å and 4 Ca (2 at 3.10, 1 at 3.17 and 1 at 3.39 Å)", "Ga2": "5 Zn at 2.55 to 2.67 Å and 5 Ca (2 at 3.03, 2 at 3.23 and 1 at 3.50 Å)"}, "shortest_distances_of_other_pairs_Å": {"Ga–Ga": 3.66}, "lowest_mixture_of_other_formulas": [{"formula": "CaGa2", "space_group": "P6_3/mmc", "share_of_atoms": 0.429, "formation_energy_eV_per_atom": -0.601, "structure_is_from": "the Materials Project"}, {"formula": "CaZn5", "space_group": "P6/mmm", "share_of_atoms": 0.318, "formation_energy_eV_per_atom": -0.263, "structure_is_from": "the Materials Project"}, {"formula": "Ca4Zn51", "space_group": "R-3", "share_of_atoms": 0.254, "formation_energy_eV_per_atom": -0.196, "structure_is_from": "the Materials Project"}], "energy_above_that_mixture_meV_per_atom": 30}, "structure": {"cell": {"a": 15.812, "b": 4.261, "c": 9.548, "beta": 127.07}, "sites": [["Ca", "2a", 0, 0, 0], ["Ca", "4i", 0.2996, 0, 0.2997], ["Zn", "2c", 0, 0, 0.5], ["Zn", "4i", 0.1355, 0, 0.8577], ["Zn", "4i", 0.3382, 0, 0.6989], ["Zn", "4i", 0.4985, 0, 0.3045], ["Ga", "4i", 0.1345, 0, 0.4149], ["Ga", "4i", 0.3369, 0, 0.9732]], "relaxed_in": "r²SCAN", "before_relaxation": {"source": "a calculated one from the Alexandria database", "space_group": "C2/m", "cell": {"a": 15.997, "b": 4.317, "c": 9.679, "beta": 127.23}, "sites": [["Ca", "2a", 0, 0, 0], ["Ca", "4i", 0.3006, 0, 0.3], ["Zn", "2c", 0, 0, 0.5], ["Zn", "4i", 0.1368, 0, 0.8587], ["Zn", "4i", 0.3394, 0, 0.7025], ["Zn", "4i", 0.4985, 0, 0.3005], ["Ga", "4i", 0.1362, 0, 0.418], ["Ga", "4i", 0.3374, 0, 0.9716]]}}, "notes_on_the_results": {"notes": ["The relaxed crystal is itself among the listed phases, one from Alexandria.", "No lower state came from starting with parallel spins."]}, "run_times": {"relaxation_and_ground_state": ["The learned potential PET-MAD, first guess at the structure, which DFT may not use (14 atoms): 12 s on 4 vCPUs (AMD EPYC).", "r²SCAN single point, 2 runs (14 atoms): 15 s (135 k-points, light settings) and 24 s (40 k-points, spin-polarised) on 4 vCPUs (AMD EPYC).", "r²SCAN single point, 3 runs (14 atoms): from 11 s (135 k-points, spin-polarised, light settings) to 16 s (400 k-points) on 16 vCPUs (AMD EPYC), summing to 40 s.", "r²SCAN relaxation (14 atoms, 144 k-points, 6 steps): 16 s on 16 vCPUs (AMD EPYC).", "r²SCAN single point with band energies (14 atoms, 160 k-points, bands at 270 k-points): 21 s on 16 vCPUs (AMD EPYC).", "Together these used 24 vCPU-minutes."]}}